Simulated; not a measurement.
{"formula": "Cs2SO4", "space_group": "Pnma", "property": "a first look at the phonon spectrum and its stability", "method": {"name": "harmonic phonons in a learned potential, starting from the crystal as relaxed in r²SCAN", "program": "the learned potential PET-OMAD", "settings": {"potential": "PET-OMAD"}, "run_in": "PET-OMAD", "by_quantity": ["standard entropy: PET-OMAD, harmonic, on a structure that the potential relaxed and DFT didn't, at 298 K", "heat capacity: PET-OMAD, harmonic, at constant volume, on a structure that the potential relaxed and DFT didn't, at 298 K", "highest phonon at Γ without LO–TO splitting: PET-OMAD, harmonic, on a structure that the potential relaxed and DFT didn't"], "in_general": "The potential, and not DFT, relaxes the crystal. Force constants come from moving each atom in a supercell. A potential has no electric fields or spins, so the LO–TO splitting is missing. In PET-MAD, 14 of 217 non-magnetic crystals known at room temperature have imaginary modes, and nine in ten of the stable ones' entropies lie within 8% of measured ones (CRC Handbook; Robie and Hemingway, 1995). The potential gives the forces, and no DFT is run. Our own scripts relax the crystal, and find the force constants and frequencies at the calculated wavevectors. phonopy interpolates, and the scripts sum over its modes."}, "notes": ["Dispersion: every mode's frequency in cm⁻¹ along three lines from Γ, in the reciprocal axes of the conventional cell, up to the wave that doubles the primitive cell. A point with * is interpolated."], "structure": {"cell": {"a": 8.279, "b": 6.259, "c": 10.961}, "sites": [["Cs", "4c", 0.0122, 0.25, 0.1983], ["Cs", "4c", 0.3263, 0.25, 0.9086], ["S", "4c", 0.2588, 0.25, 0.5828], ["O", "4c", 0.2027, 0.25, 0.4537], ["O", "4c", 0.4376, 0.25, 0.5881], ["O", "8d", 0.1949, 0.0561, 0.6449]], "relaxed_in": "r²SCAN", "starting_structure": "a measured one from the Crystallography Open Database"}, "values": {"has_no_imaginary_phonon_by_a_learned_potential": true, "lowest_optical_phonon_at_Γ_(negative_if_imaginary)_by_a_learned_potential_in_cm⁻¹": 36, "highest_phonon_at_Γ_without_the_LO_shift_by_a_learned_potential_in_cm⁻¹": 1110, "lowest_phonon_among_the_waves_that_double_the_cell_(negative_if_imaginary)_by_a_learned_potential_in_cm⁻¹": 24, "most_imaginary_phonon_(negative_or_0_if_there_is_none)_by_a_learned_potential_in_cm⁻¹": 0, "top_of_the_phonon_spectrum_by_a_learned_potential_in_cm⁻¹": 1121, "mean_phonon_frequency_by_a_learned_potential_in_cm⁻¹": 365, "ratio_of_the_lowest_phonon_gap's_upper_edge_to_its_lower_(1_if_there_is_no_gap)_by_a_learned_potential": 2.89, "zero-point_energy_by_a_learned_potential_in_meV_per_atom": 67.8, "vibrational_entropy_at_298_K_by_a_learned_potential_in_J/(K·mol_of_atoms)": 31.2, "harmonic_heat_capacity_at_298_K_by_a_learned_potential_in_J/(K·mol_of_atoms)": 18.6}, "notes_on_the_results": {"notes": ["Harmonic phonons in the learned potential PET-OMAD, which learned PBEsol, from moving each atom in a supercell at least 12 Å across. The potential itself relaxed the crystal, to 19.71 Å³ per atom, and every value here is for that structure, which DFT didn't relax. The potential has no electric fields, so a polar insulator's LO–TO splitting is missing, and the top of its spectrum may be too low.", "Stability: no mode is imaginary at the wavevectors that were calculated, and the interpolation finds none between them, though it can miss a weak instability to a uniform strain.", "At Γ the optical modes are at 36, 40, 44, 46, 46, 47, 52, 52, 53, 54, 55, 57, 59, 59, 60, 64, 65, 66, 66, 77, 77, 81, 81, 91, 93, 94, 98, 98, 99, 102, 102, 103, 103, 104, 105, 110, 112, 113, 113, 114, 115, 116, 118, 122, 132, 410, 413, 413, 415, 416, 417, 417, 417, 563, 565, 566, 567, 567, 567, 568, 569, 571, 571, 573, 578, 931, 931 (×2), 932, 1050, 1056, 1056, 1057, 1057, 1058, 1060, 1079, 1090, 1094, 1101 and 1110 cm⁻¹. The whole spectrum's top is 1121 cm⁻¹.", "On the zone's boundary, where a wave doubles the cell, the lowest mode at each point is 24 cm⁻¹ at q = (0, 0, 1/2), 30 cm⁻¹ at q = (1/2, 0, 1/2), 31 cm⁻¹ at q = (1/2, 0, 0), 38 cm⁻¹ at q = (1/2, 1/2, 0), 39 cm⁻¹ at q = (0, 1/2, 0), 40 cm⁻¹ at q = (1/2, 1/2, 1/2) and 40 cm⁻¹ at q = (0, 1/2, 1/2). The softest has 77% of its kinetic energy on Cs and 16% on O, and moves the atoms mostly along a. Here q is in the reciprocal axes of the conventional cell.", "Branches, with each element's share of their kinetic energy: 48 from 0 to 142 cm⁻¹ (50% Cs, 42% O); 8 from 410 to 422 cm⁻¹ (100% O); 12 from 561 to 579 cm⁻¹ (78% O, 22% S); 4 from 929 to 932 cm⁻¹ (100% O); 12 from 1048 to 1121 cm⁻¹ (55% O, 45% S). The widest gap between them spans 350 cm⁻¹. The lowest gap runs from 142 to 410 cm⁻¹, and the frequency of its upper edge is 2.89 times that of its lower edge.", "The mean frequency is 365 cm⁻¹. By element it is 60 for Cs, 643 for S and 448 for O. At 298 K the root-mean-square displacement along one axis, averaged over all directions, is 0.154 Å for Cs, 0.128 Å for S and 0.171 Å for O.", "The zero-point energy is 67.8 meV per atom, and the vibrational free energy, with it, is 12 meV per atom at 298 K, −110 at 600 K and −326 at 1000 K. At 298 K the entropy is 31.2 and the heat capacity at constant volume 18.6 J/(K·mol of atoms), which is 74% of 3R. These leave out anharmonicity, thermal expansion and any part of the electrons or spins.", "Along (ζ, 0, 0), ζ = 0: 0 (×3), 36, 40, 44, 46, 46, 47, 52, 52, 53, 54, 55, 57, 59, 59, 60, 64, 65, 66, 66, 77, 77, 81, 81, 91, 93, 94, 98, 98, 99, 102, 102, 103, 103, 104, 105, 110, 112, 113, 113, 114, 115, 116, 118, 122, 132, 410, 413, 413, 415, 416, 417, 417, 417, 563, 565, 566, 567, 567, 567, 568, 569, 571, 571, 573, 578, 931, 931 (×2), 932, 1050, 1056, 1056, 1057, 1057, 1058, 1060, 1079, 1090, 1094, 1101, 1110; ζ = 1/4*: 16, 17, 23, 36, 38, 42, 43, 46, 47, 48, 50, 51, 55, 55, 55, 59, 60, 62, 63, 65, 65, 71, 72, 81, 82, 82, 88, 93, 93, 93, 94, 97, 101, 102, 102, 106, 108, 109, 109, 113, 113, 114, 117, 118, 121, 122, 133, 139, 411, 412, 414, 415, 416, 417, 417, 417, 563, 564, 565, 567, 567, 568, 568, 569, 569, 573, 577, 579, 929, 930, 932 (×2), 1051, 1055, 1056, 1056, 1057, 1058, 1062, 1085, 1094, 1095, 1104, 1118; ζ = 1/2: 31 (×2), 32 (×2), 40 (×2), 47 (×2), 48 (×2), 52 (×2), 55 (×2), 55 (×2), 62 (×2), 63 (×2), 65 (×2), 80 (×2), 83 (×2), 92 (×2), 93 (×2), 96 (×2), 102 (×2), 107 (×2), 108 (×2), 112 (×2), 114 (×2), 117 (×2), 124 (×2), 139 (×2), 411 (×2), 416 (×2), 416 (×2), 417 (×2), 564 (×2), 566 (×2), 568 (×2), 568 (×2), 574 (×2), 577 (×2), 930 (×2), 931 (×2), 1053 (×2), 1056 (×2), 1057 (×2), 1072 (×2), 1102 (×2), 1118 (×2).", "Along (0, ζ, 0), ζ = 0: as above; ζ = 1/4*: 22, 23, 38, 39, 42, 46, 46, 46, 48, 49, 52, 53, 55, 55, 56, 56, 57, 60, 63, 64, 66, 76, 77, 79, 82, 89, 90, 96, 96 (×2), 98, 99, 101, 102, 105, 106, 107, 108, 110, 110, 112, 114, 117, 119, 120, 121, 126, 126, 410, 412, 412, 414, 418, 419, 419, 420, 562, 562, 563, 564, 569, 570, 570, 571, 573, 573, 577, 577, 930, 931, 931 (×2), 1049, 1054, 1057, 1060, 1061, 1063, 1077, 1083, 1090, 1091, 1099, 1104; ζ = 1/2: 39 (×2), 40 (×2), 46 (×2), 47 (×2), 50 (×2), 52 (×2), 53 (×2), 54 (×2), 61 (×2), 65 (×2), 70 (×2), 75 (×2), 86 (×2), 96 (×2), 96 (×2), 98 (×2), 101 (×2), 107 (×2), 110 (×2), 110 (×2), 115 (×2), 117 (×2), 122 (×2), 134 (×2), 411 (×2), 412 (×2), 420 (×2), 422 (×2), 564 (×2), 566 (×2), 570 (×2), 570 (×2), 573 (×2), 575 (×2), 931 (×2), 931 (×2), 1053 (×2), 1053 (×2), 1066 (×2), 1085 (×2), 1094 (×2), 1102 (×2).", "Along (0, 0, ζ), ζ = 0: as above; ζ = 1/4*: 13, 13, 24, 32, 36, 43, 47, 47, 49, 49, 52, 55, 55, 56, 58, 58, 59 (×2), 61, 65, 65, 65, 77, 77, 81, 82, 93, 94, 95, 97, 99, 100, 101, 102, 103, 104, 105, 106, 109, 113, 113, 114, 115, 116, 118, 120, 122, 139, 410, 412, 414, 415, 416, 416, 417, 417, 564, 565, 566, 567, 567, 567, 569, 569, 570, 572, 574, 578, 929, 930, 932 (×2), 1051, 1056, 1056, 1057, 1057, 1058, 1072, 1080, 1088, 1097, 1103, 1109; ζ = 1/2: 24 (×2), 25 (×2), 43 (×2), 48 (×2), 49 (×2), 50 (×2), 56 (×2), 58 (×2), 60 (×2), 61 (×2), 64 (×2), 78 (×2), 81 (×2), 94 (×2), 97 (×2), 99 (×2), 102 (×2), 105 (×2), 108 (×2), 108 (×2), 115 (×2), 116 (×2), 116 (×2), 139 (×2), 411 (×2), 415 (×2), 416 (×2), 417 (×2), 565 (×2), 567 (×2), 567 (×2), 569 (×2), 571 (×2), 576 (×2), 930 (×2), 931 (×2), 1054 (×2), 1056 (×2), 1057 (×2), 1084 (×2), 1096 (×2), 1103 (×2)."]}, "run_times": {"this_calculation": ["The learned potential PET-OMAD, relaxation, and finite-displacement phonons in a supercell (224 atoms, 168 displacements): 60 s on 4 vCPUs (AMD EPYC).", "phonopy, phonon spectrum and thermal properties from given force constants (28 atoms): 2 s on 4 vCPUs (AMD EPYC).", "phonopy, phonon dispersion from given force constants (28 atoms): 2 s on 4 vCPUs (AMD EPYC).", "Together these used 4.3 vCPU-minutes."]}}